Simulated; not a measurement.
{"formula": "Nb5Rh6Sn", "space_group": "Cmmm", "property": "plasma frequency and Fermi velocity", "method": {"name": "r²SCAN", "program": "The DFT code and BoltzTraP2 26.3.1", "known_error": "In our tests on 28 metals, its plasma frequencies missed the measured ones by 13% in the median and were mostly too high, most of all in the magnets Fe and FeSn, at 1.7 and 2.6 times the measured."}, "notes": ["BoltzTraP2 interpolated the bands from 5040 irreducible k-points. The sums over the Fermi surface are at 300 K, without spin–orbit coupling. The plasma frequency is Drude's, unscreened. All electrons are taken to have one mean free path λ, which isn't calculated. Correlations that make electrons heavier are left out.", "These are the figures of the magnetic order that is given, and can change much with that order."], "caution": "The crystal's structure or ground state is in some doubt; see the notes after the results.", "values": {"plasma_frequency_eV": 3.47, "rms_fermi_velocity_1e5_m_per_s": 2.99, "resistivity_times_mean_free_path_1e-16_ohm_m2": 14.1, "lowest_plasma_frequency_eV": 2.48, "highest_plasma_frequency_eV": 4.01, "resistivity_times_mean_free_path_along_best_axis_1e-16_ohm_m2": 11.2, "resistivity_times_mean_free_path_along_worst_axis_1e-16_ohm_m2": 24.0}, "structure": {"cell": {"a": 4.055, "b": 12.263, "c": 7.64}, "sites": [["Nb", "2a", 0, 0, 0], ["Nb", "4i", 0, 0.3314, 0], ["Nb", "4j", 0, 0.3311, 0.5], ["Rh", "4l", 0, 0.5, 0.2508], ["Rh", "8n", 0, 0.1684, 0.25], ["Sn", "2d", 0, 0, 0.5]], "relaxed_in": "r²SCAN", "starting_structure": "a calculated one from the Alexandria database"}, "ground_state": {"method": "r²SCAN", "program": "dft", "energy_above_hull_meV_per_atom": 58, "magnetic_order": "antiferromagnetic", "kind_of_order_is_decided_in_this_method": false}, "notes_on_the_results": {"notes": ["The plasma frequency is 4.01 eV along b, 3.75 along a and 2.48 along c, with a root mean square of 3.47. On their own k-mesh, these sums have 0.82 states per eV and atom at the Fermi level.", "The resistivity times λ is 11.2 × 10⁻¹⁶ Ω m² along b, 12.2 along a and 24.0 along c, with a harmonic mean of 14.1.", "The remaining notes are on the crystal's structure and ground state.", "The magnetic order is undecided, since the lowest states are too close to rank with confidence. Only some starts reach its moments, and DFT often gives such a metal moments that the real one lacks, so this one's may not be real."]}, "run_times": {"this_property": ["r²SCAN single point with band energies, 43 runs (24 atoms, 288 k-points, spin-polarised): from 65 s (bands at 44 k-points) to 2.9 min (bands at 252 k-points) on 16 vCPUs (AMD EPYC), summing to 94 min.", "BoltzTraP2, band interpolation and Boltzmann transport, 5 runs (24 atoms, 34 bands): from 4 s (44 irreducible k-points) to 25 s (1,781 irreducible k-points) on 4 vCPUs (AMD EPYC), summing to 52 s.", "BoltzTraP2, band interpolation and Boltzmann transport (24 atoms, 34 bands, 5,040 irreducible k-points): 1.8 min on 32 vCPUs (Intel Xeon).", "Together these used 26 vCPU-hours."]}}